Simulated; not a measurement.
{"formula": "C20H22F4I2N4O2", "space_group": "P-1", "property": "spin–orbit splittings at the band edges", "method": {"name": "r²SCAN with spin–orbit coupling", "program": "dft", "known_error": "In our tests on 11 semiconductors with no atom heavier than tellurium, r²SCAN's split-off energies were typically 5% under the measured ones (in Carrier and Wei, arXiv:cond-mat/0403409), while its gaps are usually too narrow, and its spin splittings have had only one test against measurement (Sakano et al., arXiv:1205.3005)."}, "notes": ["The bands, and so the gap, were made self-consistent with spin–orbit coupling, with no atom moved.", "The crystal has an inversion, which with time reversal keeps every level twofold, so no band's spins are split.", "Coordinates of k are in the reciprocal axes of the conventional cell.", "The remaining notes are on the crystal's structure and ground state.", "In a crystal of molecules, the gap in r²SCAN+rVV10 was typically 35 to 45% narrower than by G₀W₀ in our tests.", "With spin–orbit coupling a gap in r²SCAN+rVV10 is usually too narrow, so it needn't be nearer the real one than the gap without."], "values": {"r²SCAN_gap_without_the_coupling_eV": 3.28, "r²SCAN_gap_with_the_coupling_eV": 3.05, "valence_top_at": "near k = (0, 0, 0.33)", "conduction_bottom_at": "zone-boundary point k = (0, 0.5, −0.5)", "valence_spin_splitting_meV": 0, "valence_spin_splitting_coefficient_α_eV_Å": 0, "conduction_spin_splitting_meV": 0, "conduction_spin_splitting_coefficient_α_eV_Å": 0}, "structure": {"cell": {"a": 4.865, "b": 5.023, "c": 22.332, "alpha": 95.37, "beta": 92.71, "gamma": 91.36}, "sites": [["C", "2i", 0.0485, 0.4223, 0.0264], ["C", "2i", 0.1306, 0.6895, 0.586], ["C", "2i", 0.1858, 0.4338, 0.3397], ["C", "2i", 0.2596, 0.939, 0.5646], ["C", "2i", 0.2782, 0.5528, 0.7754], ["C", "2i", 0.3057, 0.1134, 0.251], ["C", "2i", 0.3591, 0.3486, 0.2885], ["C", "2i", 0.3482, 0.7905, 0.8103], ["C", "2i", 0.4405, 0.8747, 0.5118], ["C", "2i", 0.428, 0.4814, 0.7256], ["H", "2i", 0.0152, 0.5729, 0.5487], ["H", "2i", 0.0968, 0.0459, 0.3561], ["H", "2i", 0.0963, 0.0723, 0.5519], ["H", "2i", 0.1129, 0.4259, 0.7886], ["H", "2i", 0.1385, 0.9766, 0.2594], ["H", "2i", 0.2885, 0.5572, 0.6019], ["H", "2i", 0.239, 0.8511, 0.8505], ["H", "2i", 0.3225, 0.7572, 0.4749], ["H", "2i", 0.3823, 0.0491, 0.6018], ["H", "2i", 0.3839, 0.2959, 0.6976], ["H", "2i", 0.3912, 0.2514, 0.4746], ["O", "2i", 0.1636, 0.6746, 0.3566], ["N", "2i", 0.0528, 0.242, 0.3657], ["N", "2i", 0.4477, 0.0454, 0.2026], ["I", "2i", 0.2254, 0.6892, 0.1026], ["F", "2i", 0.1673, 0.7158, 0.9553], ["F", "2i", 0.2386, 0.2486, 0.0078]], "relaxed_in": "r²SCAN+rVV10", "starting_structure": "a measured one from the Crystallography Open Database"}, "ground_state": {"method": "r²SCAN+rVV10", "program": "dft", "energy_above_hull_meV_per_atom": 289, "magnetic_order": "none"}, "notes_on_the_results": {"notes": ["Without the coupling, the valence edge at the zone-boundary point k = (0, 0, 0.5) has three levels within 186 meV. With it, the second pair of levels there lies 186 meV lower than the first, and the third 413 meV lower. The closest fit to one threefold level has a split-off energy of 290 meV. That doesn't count as a value, since without the coupling another level lies only 133 meV beyond them, and may be among those pairs.", "Without the coupling, the conduction edge isn't a threefold level that lies clear of the other bands, so it gets no split-off energy."]}, "run_times": {"this_property": ["r²SCAN single point, 2 runs (54 atoms): 11 s (25 k-points) and 12 s (80 k-points) on 16 vCPUs.", "r²SCAN single point with band energies, 2 runs (54 atoms, 25 k-points): 13 s (bands at 74 k-points) and 32 s (bands at 31 k-points) on 16 vCPUs.", "r²SCAN+SOC single point with band energies (54 atoms, 25 k-points, with a search for the band edges over many further k-points): 16 s on 16 vCPUs (AMD EPYC).", "Together these used 22 vCPU-minutes."]}}